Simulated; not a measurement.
{"fragment": "Al(C2H5)3", "formula": "AlC6H15", "covered_by": "F*, 24 in the cell, or 17.5 a nm²", "face": "γ-TiAl(110)", "about": "Part of a network of reactions for the thermal atomic layer deposition of TiAl on itself. The slab was cut from the crystal at rev-vdW-DF2's lattice (a = 2.808, c = 4.064 Å), and is 8.4 Å thick, with its lowest 57% of atoms held and Al outermost. Its indices are those of the usual four-atom cell, whose a is √2 times that one. In rev-vdW-DF2 it had the lowest surface energy, by only 1 to 3%, of 8 endings of 5 low-index faces that aren't polar, each in its smallest cell, at chemical potentials midway between those of the film's equilibria with its two neighbouring solids. In rev-vdW-DF2's tests of this slab with Cl, CO and an adatom, a finer k-mesh than the energies' moved an energy of adsorption by up to 0.02 eV (1.3%), a wider cell (where the site was the same) by 0.02 eV (1.4%), and more held layers by 0.09 eV (6.0%), where the percentages are of those energies' mean size. The film is taken to be this form of the crystal, though it may grow in another, or be amorphous. The clean slab has no moment in rev-vdW-DF2, but r²SCAN+rVV10 has a magnetic state that is 5 meV an atom lower, which isn't used.", "method": "Plane-wave PAW DFT in our DFT code. rev-vdW-DF2 made the structures and vibrations, from starts that learned potentials proposed, and r²SCAN+rVV10, optB88-vdW and RPBE are single points on those structures. optB88-vdW is close kin to rev-vdW-DF2, so their agreement shows little. RPBE has no dispersion, so it binds large fragments too weakly, to the slab and to each other. A star marks what is adsorbed. Energies are electronic, with no zero-point energy unless they say so. PET-MAD ran with D3 dispersion. The slab is Al48Ti36, with its lowest 48 atoms held, in a cell of 1.37 nm² by 27.5 Å, with a dipole correction. Its k-mesh is 2×2 shifted for structures and 3×3 for energies, which are extrapolated from a Gaussian smearing of 0.2 eV. Each energy had a search for lower electronic states. rev-vdW-DF2's also tested for a magnet, and the other methods have spin only where it found one. In a bond or a structure the slab's atoms are marked (s) and the layer's (l), and z is from the slab's highest atom under the layer alone. Atoms count as bonded within 1.22 times the sum of their covalent radii plus 0.1 Å, and hollows of different stacking aren't told apart. Wavenumbers are with the slab held still, so by the reduced mass the stretch of a bond to one of its atoms is too low, by up to about half where that atom is much the lighter. The layer is held still too, so the stretch of a heavy atom's bond to one of its light atoms can be several times too low. The layer's copies are spectators, and whatever the equation names is added to them. Every structure has that same count, which stay whole on the slab but are arranged anew, and its energy is taken against the layer alone, as its own search arranged it, which needn't be the lowest way. What is added can squeeze the spectators into the rest of a small cell, which can cost more than on a wide face at this coverage. Only a metal atom that is added, bare or in a complex, may bond to spectators, and not if one of its ligands is their like. Any other bond to one counts as another species, and so as another step. Whether such a layer would form, or last at a process's temperature, isn't tested here.", "the_layer_alone_in_rev-vdW-DF2": {"copies_by_their_bonds": {"F to 2 Al": 16, "F to 1 Al and 2 Ti": 8}, "copies_under_a_slab_atom": 2, "it_rebuilds_the_face": "It moves atoms of the slab by up to about 1.3 Å."}, "known_errors": ["Against 9 binding energies of H, O and small molecules on Ru, Rh and Ir, derived from measurements, the mean absolute error was 0.33 eV (29% of the mean size) in rev-vdW-DF2, 0.49 (43%) in r²SCAN+rVV10, 0.33 (29%) in optB88-vdW and 0.29 (25%) in RPBE. In rev-vdW-DF2, all of them were too strong. RPBE's error is mostly that of NH₃ and two alkanes, which it binds too weakly or not at all. In rev-vdW-DF2, 7 differences between them of over 0.2 eV (0.61 on average) were 25% off, and 100% had the right sign. So rev-vdW-DF2 missed our pass mark (0.2 eV and 25%, with differences under 50% off and 85% right in sign). Trends between faces are barely tested. No measured case had a halogen, a precursor or a large ligand, or was on Mo or a compound.", "In all 26 whole reactions that were checked against tabulated enthalpies (of metal halides, carbonyls and RuO₄), all four methods put the way from the gaseous precursor to the film too far uphill, by a mean 1.6 to 1.9 eV a molecule (47% to 57% of the mean size). Their spread doesn't show this error, and how it's shared among the steps is unknown.", "That check is of clean faces. Among spectators only two values were checked, water's binding among O on Ru and CO's barrier to burning among O on Rh (with 0.44 of a layer, against the measured 0.5), and the mean absolute error was 0.18 eV (20% of the mean size) in rev-vdW-DF2, 0.33 (37%) in r²SCAN+rVV10, 0.18 (21%) in optB88-vdW and 0.27 (30%) in RPBE. These are too few for a pass.", "A lower arrangement may exist. A fragment that is no step's reactant has seldom had such a start.", "Of 161 random states and tops on covered faces, a search twice as long from another seed found one lower by over 0.1 eV for 29 (18%), by 1.12 eV at most, and only a higher one for 25. It found one for 1 of the 2 that had none.", "In 14 random cases with no spin in the narrower cells, VASP's r²SCAN+rVV10 gave the saddles' heights over their two ends within 0.008 eV of this program's on average (1.0% of their mean size), and 0.04 eV at worst."], "search": "The learned potential PET-MAD relaxed 112 starts, and then 96 changes to the lowest. The starts brought the free molecule down onto the layer or into a hole in it, or took its poses from the clean face, so a lower form may lie behind a barrier. Some were set aside, as one of the slab's atoms left its site (51 starts); it broke up (3 starts). Another learned potential relaxed the lowest again. DFT relaxed 7 of the proposed structures.", "reaction": "Al(C2H5)3(g) → Al(C2H5)3*", "its_energy_eV": {"covered": {"rev-vdW-DF2": -1.02, "r²SCAN+rVV10": -1.07, "optB88-vdW": -1.43, "RPBE": -0.11, "range": "1.32 eV, 145% of their mean size (0.41 eV without RPBE)", "signs": "agree"}, "clean": {"rev-vdW-DF2": -1.15, "r²SCAN+rVV10": -1.34, "optB88-vdW": -1.14, "RPBE": 0.12}}, "rise_from_the_clean_face_eV": {"rev-vdW-DF2": 0.12, "r²SCAN+rVV10": 0.27, "optB88-vdW": -0.29, "RPBE": -0.23, "range": "0.56 eV, 246% of their mean size (0.56 eV without RPBE)", "signs": "differ"}, "in_rev-vdW-DF2": {"bonded": "no bond to the slab; Al to a spectator's F", "bonded_on_the_clean_face": "Al to 2 Al and 1 Ti; C to 1 Al (×2)", "bonds_to_the_slab_Å": "none, and the nearest contact is 2.29 Å", "own_bonds_Å": {"Al1–C2": 1.99, "C2–C5": 1.54, "Al1–C9": 1.99, "C9–C12": 1.54, "Al1–C16": 2.01, "C16–C19": 1.53}, "bader_charge_e": "not given, as its basins were doubtful", "work_function_eV": {"the_layer_alone": 4.82, "with_it": 5.2}, "wavenumbers_cm-1": "34 37 43 69 74 77 92 107 117 130 140 192 221 232 250 277 305 313 491 549 577 583 630 643 887 891 908 920 927 935 971 979 981 1153 1162 1171 1213 1220 1223 1332 1350 1352 1397 1400 1401 1418 1441 1443 1452 1453 1457 2683 2895 2900 2901 2905 2911 2922 2930 2931 2944 2944 2951 2964 2965 2978", "to_the_nearest_spectators_Å": ["Al1–F(l) 1.97", "H22–F(l) 2.63", "H14–F(l) 2.82"], "structure_Å": "Al1 0.00 0.00 3.88; C2 -1.04 1.68 4.07; H3 -2.09 1.50 3.77; H4 -1.10 1.97 5.14; C5 -0.46 2.86 3.26; H6 -1.06 3.78 3.35; H7 -0.42 2.62 2.18; H8 0.56 3.10 3.57; C9 -0.82 -1.77 4.22; H10 -0.70 -2.03 5.29; H11 -1.92 -1.70 4.07; C12 -0.26 -2.92 3.36; H13 0.83 -3.04 3.49; H14 -0.44 -2.74 2.29; H15 -0.72 -3.90 3.60; C16 1.99 0.17 4.07; H17 2.25 1.20 4.37; H18 2.31 -0.47 4.92; C19 2.85 -0.22 2.86; H20 3.93 -0.01 2.98; H21 2.58 0.37 1.94; H22 2.75 -1.29 2.60; F(l) -0.04 -0.08 1.91; F(l) 1.47 -1.68 0.34; F(l) -2.57 -1.63 0.81"}, "notes": ["Al(C2H5)3* is bound differently on the clean face (Al to 2 Al and 1 Ti; C to 1 Al (×2)), so the two faces' values are of unlike states."], "doubts": ["Some of these results are doubtful; see the notes after them."], "notes_on_the_results": {"doubts": ["Al(C2H5)3*, with the layer, moves an atom of the slab by about 1.57 Å, so it doesn't simply lie on the face as that was cut.", "In rev-vdW-DF2 2 of 5 starts of Al(C2H5)3* on the clean face didn't stay as they were. The lowest of those became Al(C2H5)* + 2 C2H5*, 0.29 eV below the given state, which may be short-lived.", "On PET-MAD 59 of 112 starts of Al(C2H5)3* on the clean face broke up, so it may split as it lands. Its state is only the lowest that stayed whole."]}, "run_times": ["a search for a fragment's layers with the learned potential PET-MAD (116 atoms): 7,707 s on 16 vCPUs (AMD EPYC).", "anneals by molecular dynamics, and relaxations with a learned potential, and not DFT (108 atoms): 77 s on one shared H100.", "relaxations with a learned potential, and not DFT, 2 runs (108 to 130 atoms): 2 to 3 s each on one shared H100.", "rev-vdW-DF2 relaxation of a slab in our DFT code, 12 runs (108 to 130 atoms): 86 to 945 s each on 16 vCPUs (AMD EPYC, Intel Xeon).", "rev-vdW-DF2 single point on a slab in our DFT code, with a search for lower electronic states, 5 runs (108 to 130 atoms): 22 to 1,550 s each on 16 vCPUs (AMD EPYC, Intel Xeon).", "a search for a fragment's poses with the learned potential PET-MAD (106 atoms): 2,260 s on 16 vCPUs (AMD EPYC).", "a search for a fragment's poses among spectators with the learned potential PET-MAD (130 atoms): 2,174 s on 16 vCPUs (Intel Xeon).", "r²SCAN+rVV10 single point on a slab in our DFT code, with a search for lower electronic states, 2 runs (108 to 130 atoms): 670 to 893 s each on 16 vCPUs (Intel Xeon).", "optB88-vdW single point on a slab in our DFT code, with a search for lower electronic states, 2 runs (108 to 130 atoms): 52 to 63 s each on 16 vCPUs (AMD EPYC).", "RPBE single point on a slab in our DFT code, with a search for lower electronic states, 2 runs (108 to 130 atoms): 73 to 89 s each on 16 vCPUs (AMD EPYC, Intel Xeon).", "rev-vdW-DF2 force constants of an adsorbate by finite differences in our DFT code, 4 runs (130 atoms): 521 to 917 s each on 16 vCPUs (AMD EPYC)."]}